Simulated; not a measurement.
{"property": "hyperfine couplings of a paramagnetic defect, as ESR and ENDOR would see them", "host": "bixbyite Y₂O₃", "formula": "Y2O3", "defect": "N on a site of O", "symbol": "N_O", "charge": 2, "spin_S": "1/2", "method": "Every coupling is calculated by DFT, and not measured, in the plane-wave PAW program VASP 6.6.1 (a patched build), with the tensors as in Szász, Hornos, Marsman and Gali (Phys. Rev. B 88, 075202). Each is under its method's name: the screened hybrid HSE06; DD-PBE0, an unscreened hybrid with a share of 1/ε∞ = 0.267 of exact exchange (with ε∞ from r²SCAN in our DFT code); the meta-GGA r²SCAN; or the GGA PBEsol. With less exact exchange a trapped carrier tends to spread further. The cell has 160 sites, on r²SCAN's lattice from our DFT code, with the Γ point alone, a cutoff of 400 eV and the PAW files N, O and Y_sv. The starting structure and the spin came from an earlier search over sites, shapes and spins, in r²SCAN and HSE06 in our DFT code. HSE06 relaxed it at that spin, aiming at forces under 0.05 eV/Å. Each method was then made self-consistent at that one structure and spin, from HSE06's orbitals. The contact term includes VASP's perturbative term for the core's polarisation at N and O, which VASP finds with a GGA's potential in every method. It leaves out the frozen core's polarisation at Y. The calculation is scalar-relativistic, with no spin–orbit coupling, and so has no g shift and no orbital term. It has no vibrations either. Nuclear spins, moments and abundances are from EasySpin's table, after Stone (IAEA INDC(NDS)-0658 and 0650).", "lab_check": "For nuclei other than transition-metal guests' own, the method passed its check against 73 measured couplings of 45 centres: HSE06's median error in a coupling's size was 7%, with 65 within 30%. DD-PBE0's was 7%, r²SCAN's 10% and PBEsol's 19%. HSE06's median error in 16 measured quadrupole couplings' sizes was 8%, and 58 of 71 centres had the point group of their source's model. Signs weren't checked, and many of the measured values were read from abstracts or from others' tables. Another 8 measured centres have no finished calculation.", "known_error": "In tests in HSE06 on a few centres, the largest coupling of the atom with the most spin changed by up to 7% in a cell twice as large (5 centres, in SiC, AlN, Si₃N₄ and HfO₂), by up to 3% with a higher cutoff and finer grids (9 centres), and by under 1% when relaxed further (10). In the first two of those tests, weaker couplings changed by up to 11% and 6%. All of those were at the Γ point. For five more centres in smaller cells of InGaZnO₄, In₂O₃ and ZnO, three of them at a mean-value point, the higher cutoff and finer grids changed none by over 4%. In narrower gaps the spin reaches further, and the errors are larger: for Se⁺ in Si, in PBEsol, 512 sites on a mesh changed the nearest Si's coupling by about 20%, and a weaker one by over a factor of two. Each PAW file was tested on a few small radicals or free ions, against all-electron X2C in PySCF in the same functional, with the coupling's operator by our own code. Each isotope below has VASP's error in a for the worst test with s-like spin, and for the worst with pure p or d spin, whose a comes from polarisation alone, where there was such a test. Those errors are percentages of the all-electron HSE06 value, and a positive one lies on the side away from zero. With p or d spin, much of r²SCAN's and PBEsol's difference from HSE06 in a is this error in the core's treatment, so b and the atoms' spins compare the functionals more fairly. The field gradients weren't tested in that way. Quadrupole couplings of B, Zn, Ga, Ge and In may be somewhat off. Searching 61 defects again, with three times the random moves, found a lower state at 7 of their 183 stable charges (4%).", "definitions": "Couplings are for H = S·A·I, with the state's whole spin S, and include the sign of the isotope's magnetic moment. The isotropic part a is the contact term. The axial part b is half of the dipolar principal value of largest size, so an axial tensor has a + 2b along its axis and a − b across it. At g = 2, 28.0 MHz splits a line by 1 mT. Vzz is the electric field gradient's principal value of largest size, and η is |Vxx − Vyy|/|Vzz|. In the methods other than HSE06, b and Vzz are from the principal values whose axes lie nearest to HSE06's. An atom's spin is the net spin, in electrons, of all the space that is nearer to it than to any other atom, so a vacancy's is shared among its neighbours. The parts by angular momentum are those within its PAW sphere, which misses much of a diffuse orbital and can take in some of a neighbour's. Places are in Å from the defect's middle. They and the axes are in the Cartesian frame of the primitive cell below. A small v is a vacancy.", "structure_in_HSE06": {"in_words": "One N lies 0.94 Å from a 4-fold site of O, with 1 O at 1.38 Å and 3 Y at 2.30 to 2.58 Å. Of the host's other atoms, these have drawn apart: Y–O from 2.33 to 3.34 Å.", "atoms_as_element_x_y_z_spin": ["N 0.00 0.00 0.00 0.70", "O 0.92 1.02 -0.04 0.23", "Y 0.43 0.50 -2.20 -0.01", "Y 0.50 -2.19 1.20 0.02", "Y -2.27 0.21 1.21 0.02", "O -0.95 -1.11 2.59 0.00", "O -1.09 1.80 2.22 0.00", "O 1.97 -0.80 2.22 0.00"]}, "spin_on_all_atoms_by_element": {"HSE06": {"N": 0.7, "O": 0.26, "Y": 0.04}, "DD-PBE0": {"N": 0.71, "O": 0.26, "Y": 0.04}, "r²SCAN": {"N": 0.69, "O": 0.27, "Y": 0.04}, "PBEsol": {"N": 0.65, "O": 0.31, "Y": 0.05}}, "isotopes": {"¹⁴N": {"I": "1", "γ/2π_MHz/T": 3.078, "Q_barn": 0.02044, "natural_abundance_percent": 99.632, "tests_on_radicals": {"with s-like spin": {"all_electron_a_in_HSE06_MHz": 127, "VASP's_error_percent": {"HSE06": 2, "r²SCAN": 13, "PBEsol": 5}}, "with pure p spin": {"all_electron_a_in_HSE06_MHz": 26.2, "VASP's_error_percent": {"HSE06": 6, "r²SCAN": 67, "PBEsol": 22}}, "VASP's_error_in_b_in_HSE06_percent": 3}}, "¹⁷O": {"I": "5/2", "γ/2π_MHz/T": -5.774, "Q_barn": -0.0256, "natural_abundance_percent": 0.038, "tests_on_radicals": {"with s-like spin": {"all_electron_a_in_HSE06_MHz": -275, "VASP's_error_percent": {"HSE06": 3, "r²SCAN": 15, "PBEsol": 6}}, "with pure p spin": {"all_electron_a_in_HSE06_MHz": -58.8, "VASP's_error_percent": {"HSE06": 5, "r²SCAN": 69, "PBEsol": 19}}, "VASP's_error_in_b_in_HSE06_percent": 2}}, "⁸⁹Y": {"I": "1/2", "γ/2π_MHz/T": -2.095, "natural_abundance_percent": 100.0, "tests_on_radicals": {"with pure d spin": "none", "with s-like spin": {"all_electron_a_in_HSE06_MHz": -782, "VASP's_error_percent": {"HSE06": 3, "r²SCAN": 4, "PBEsol": 3}}, "VASP's_error_in_b_in_HSE06_percent": 8}}}, "about_the_shells": "No symmetry was imposed on the runs. The approximate point group has those of the crystal's operations that keep the nearby atoms within 0.07 Å (0.2 Å in a flexible network, if its bonds match), and the main spins and their couplings within 15%, in HSE06 or on a mesh if one was run. Spins and tensors are averaged over it, since the supercell and its k-point often have less symmetry than the defect. Where they split like nuclei by more than that, the group found is too low. A shell is the nuclei of one element that lie about as far from the defect's middle and whose principal values match within about 5% of the largest, by symmetry or by chance. Its values are their mean, and its place, neighbours and axis are those of one of them. Only the defect's own atoms, those with the most spin and the most strongly coupled are given, and none that lies nearly as close to the defect's image in the next cell. The values are for one frozen structure, whose spin can be gathered on fewer atoms than ESR finds. A real centre that hops or tunnels between like distortions shows their average, and one on another of the host's sites may differ.", "approximate_point_group": "C1", "shells": [{"nucleus": "¹⁴N", "count": 1, "role": "the defect's own and the one with the most spin in HSE06", "place_Å": "0.00 0.00 0.00", "neighbours": "1 O at 1.38 Å and 3 Y at 2.30 to 2.58 Å", "spin_on_each_atom": {"HSE06": 0.703, "DD-PBE0": 0.707, "r²SCAN": 0.693, "PBEsol": 0.645}, "spin_in_its_sphere_in_HSE06": {"s": 0.016, "p": 0.445}, "isotropic_a_MHz": {"HSE06": 21.0, "DD-PBE0": 21.4, "r²SCAN": 43.0, "PBEsol": 13.0}, "core's_part_of_a_in_HSE06_MHz": -34.1, "axial_b_MHz": {"HSE06": 34.5, "DD-PBE0": 34.7, "r²SCAN": 35.0, "PBEsol": 30.9}, "principal_values_in_HSE06_MHz": [90.0, -14.9, -12.3], "axis_of_b_in_HSE06": "0.74 -0.67 -0.04", "quadrupole_coupling_eQVzz/h_MHz": {"HSE06": -7.55, "DD-PBE0": -7.59, "r²SCAN": -7.54, "PBEsol": -6.95}, "η_in_HSE06": 0.42}, {"nucleus": "¹⁷O", "count": 1, "place_Å": "0.92 1.02 -0.04", "from_the_nearest_atom_with_the_most_spin_Å": 1.38, "neighbours": "1 N at 1.38 Å and 3 Y at 2.27 to 2.57 Å", "spin_on_each_atom": {"HSE06": 0.234, "DD-PBE0": 0.232, "r²SCAN": 0.236, "PBEsol": 0.254}, "spin_in_its_sphere_in_HSE06": {"s": 0.004, "p": 0.19}, "isotropic_a_MHz": {"HSE06": -24.3, "DD-PBE0": -25.1, "r²SCAN": -40.0, "PBEsol": -10.3}, "core's_part_of_a_in_HSE06_MHz": 34.1, "axial_b_MHz": {"HSE06": -42.0, "DD-PBE0": -41.9, "r²SCAN": -41.4, "PBEsol": -42.6}, "principal_values_in_HSE06_MHz": [-108, 19.1, 16.3], "axis_of_b_in_HSE06": "0.74 -0.67 -0.03", "quadrupole_coupling_eQVzz/h_MHz": {"HSE06": -10.9, "DD-PBE0": -10.9, "r²SCAN": -10.9, "PBEsol": -10.1}, "η_in_HSE06": 0.69}, {"nucleus": "⁸⁹Y", "count": 2, "place_Å": "0.50 -2.19 1.20", "from_the_nearest_atom_with_the_most_spin_Å": 2.55, "neighbours": "5 O at 2.17 to 2.28 Å and 1 N at 2.55 Å", "spin_on_each_atom": {"HSE06": 0.018, "DD-PBE0": 0.018, "r²SCAN": 0.017, "PBEsol": 0.019}, "spin_in_its_sphere_in_HSE06": {"s": 0.002, "p": 0.014, "d": 0.009, "f": 0.003}, "isotropic_a_MHz": {"HSE06": -13.9, "DD-PBE0": -14.0, "r²SCAN": -14.1, "PBEsol": -12.6}, "axial_b_MHz": {"HSE06": -2.91, "DD-PBE0": -2.91, "r²SCAN": -3.25, "PBEsol": -3.09}, "principal_values_in_HSE06_MHz": [-19.7, -11.0, -10.9], "axis_of_b_in_HSE06": "-0.13 0.80 -0.59"}, {"nucleus": "⁸⁹Y", "count": 2, "place_Å": "0.36 3.20 1.19", "from_the_nearest_atom_with_the_most_spin_Å": 3.43, "neighbours": "6 O at 2.16 to 2.56 Å", "spin_on_each_atom": {"HSE06": 0.004, "DD-PBE0": 0.004, "r²SCAN": 0.004, "PBEsol": 0.005}, "spin_in_its_sphere_in_HSE06": {"s": 0.001, "p": 0.004, "d": 0.002}, "isotropic_a_MHz": {"HSE06": -4.47, "DD-PBE0": -4.38, "r²SCAN": -5.4, "PBEsol": -5.38}, "axial_b_MHz": {"HSE06": -0.76, "DD-PBE0": -0.75, "r²SCAN": -0.9, "PBEsol": -1.02}, "principal_values_in_HSE06_MHz": [-5.99, -3.72, -3.69], "axis_of_b_in_HSE06": "-0.17 0.83 0.54"}, {"nucleus": "⁸⁹Y", "count": 1, "place_Å": "0.43 0.50 -2.20", "from_the_nearest_atom_with_the_most_spin_Å": 2.3, "neighbours": "5 O at 2.20 to 2.27 Å and 1 N at 2.30 Å", "spin_on_each_atom": {"HSE06": -0.005, "DD-PBE0": -0.005, "r²SCAN": -0.006, "PBEsol": -0.004}, "spin_in_its_sphere_in_HSE06": {"s": -0.001, "p": -0.005, "d": -0.008, "f": 0.001}, "isotropic_a_MHz": {"HSE06": 5.08, "DD-PBE0": 5.17, "r²SCAN": 5.51, "PBEsol": 4.61}, "axial_b_MHz": {"HSE06": 0.29, "DD-PBE0": 0.29, "r²SCAN": 0.29, "PBEsol": 0.29}, "principal_values_in_HSE06_MHz": [5.65, 4.86, 4.72], "axis_of_b_in_HSE06": "0.76 0.64 -0.13"}, {"nucleus": "¹⁷O", "count": 1, "place_Å": "-3.83 -0.65 2.49", "from_the_nearest_atom_with_the_most_spin_Å": 4.61, "neighbours": "4 Y at 2.19 to 2.35 Å", "spin_on_each_atom": {"HSE06": 0.007, "DD-PBE0": 0.006, "r²SCAN": 0.009, "PBEsol": 0.012}, "spin_in_its_sphere_in_HSE06": {"p": 0.006}, "isotropic_a_MHz": {"HSE06": -2.25, "DD-PBE0": -2.22, "r²SCAN": -2.84, "PBEsol": -2.34}, "core's_part_of_a_in_HSE06_MHz": 0.93, "axial_b_MHz": {"HSE06": -1.17, "DD-PBE0": -1.12, "r²SCAN": -1.55, "PBEsol": -1.89}, "principal_values_in_HSE06_MHz": [-4.58, -1.1, -1.06], "axis_of_b_in_HSE06": "0.58 0.62 -0.52", "quadrupole_coupling_eQVzz/h_MHz": {"HSE06": -0.85, "DD-PBE0": -0.85, "r²SCAN": -0.96, "PBEsol": -0.86}, "η_in_HSE06": 0.54}, {"nucleus": "¹⁷O", "count": 1, "place_Å": "1.49 -3.64 2.49", "from_the_nearest_atom_with_the_most_spin_Å": 4.65, "neighbours": "4 Y at 2.17 to 2.35 Å", "spin_on_each_atom": {"HSE06": 0.006, "DD-PBE0": 0.006, "r²SCAN": 0.009, "PBEsol": 0.012}, "spin_in_its_sphere_in_HSE06": {"p": 0.005}, "isotropic_a_MHz": {"HSE06": -1.93, "DD-PBE0": -1.92, "r²SCAN": -2.43, "PBEsol": -1.95}, "core's_part_of_a_in_HSE06_MHz": 0.89, "axial_b_MHz": {"HSE06": -1.12, "DD-PBE0": -1.06, "r²SCAN": -1.48, "PBEsol": -1.89}, "principal_values_in_HSE06_MHz": [-4.16, -0.85, -0.78], "axis_of_b_in_HSE06": "0.72 -0.47 0.51", "quadrupole_coupling_eQVzz/h_MHz": {"HSE06": -0.82, "DD-PBE0": -0.82, "r²SCAN": -0.89, "PBEsol": -0.81}, "η_in_HSE06": 0.62}], "agreement_between_methods": {"about": "Each is against HSE06. The overlap is 1 − Σ|s − s′|/Σ(|s| + |s′|) over all atoms, and is 1 where their spins are the same. The counts and the mean are over the shells above that have a principal value of 5 MHz or more in HSE06, and the mean is of the changes' sizes, in the principal value whose axis lies nearest to that of HSE06's largest. DD-PBE0 has nearly HSE06's share of exact exchange in this host, so their agreement is little test.", "DD-PBE0": {"overlap_of_the_atoms'_spins": 1.0, "shells_with_the_same_sign_of_a": "5 of 5", "same_strongest_shell": true, "mean_change_in_the_largest_principal_value_percent": 1}, "r²SCAN": {"overlap_of_the_atoms'_spins": 0.99, "shells_with_the_same_sign_of_a": "5 of 5", "same_strongest_shell": true, "mean_change_in_the_largest_principal_value_percent": 14}, "PBEsol": {"overlap_of_the_atoms'_spins": 0.94, "shells_with_the_same_sign_of_a": "5 of 5", "same_strongest_shell": true, "mean_change_in_the_largest_principal_value_percent": 13}}, "host_crystal": {"space_group": "Ia-3", "primitive_cell_Å": ["5.3045 5.3045 5.3045", "5.3045 -5.3045 -5.3045", "-5.3045 5.3045 -5.3045"], "supercell_matrix": [[-1, 1, 0], [0, -1, 1], [1, 2, 1]], "nearest_image_Å": 15}, "run_times": ["a rough start in PBEsol or PBEsol+U, an HSE06 relaxation, and the couplings in HSE06 and then in the three other methods, in VASP (160 atoms): 8,507 s on 32 vCPUs (AMD EPYC)."]}